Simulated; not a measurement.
{"series": "Crystals of M(C15H22)(CO)3 (C15H22 is Cc1ccc2c(c1)C(C)(C)CCCC2C)", "what_changes": "the metal M, or the crystal's form", "about": "These values are gathered from the members' own records, and the series may have further members that aren't given here. A pair of members is compared in the methods that have both. The methods disagree on it if two put it in opposite orders, each by more than any stated margin, and it's otherwise too close to tell if one is within that margin. Signs are counted likewise. A percentage is null where the mean size is within the margin. Agreement between methods doesn't show that they're right.", "quantities": [{"quantity": "the static energy of sublimation, in kJ/mol", "methods_and_checks": ["Plane-wave PAW DFT in VASP 6.6.1, at 520 eV, without spin–orbit coupling. rev-vdW-DF2 relaxed the crystal, with its cell and in its starting symmetry unless a mode at Γ proved clearly unstable, and the free molecule. r²SCAN-D4, r²SCAN+rVV10 and, in all but the dearest crystals, PBE0-D4 are single points on those structures. The compound is taken to stay this crystal and to evaporate whole: melting, other crystal forms, the loss of a ligand and decomposition weren't calculated, so a value doesn't show that it can be sublimed. In a check against measurements, rev-vdW-DF2 met our marks for enthalpies and temperatures, but missed our mark for changes between like compounds. They're mostly halides, carbonyls, cyclopentadienyls and β-diketonates, with no amide or alkoxide. Some vibrations, single points and gases' shapes were redone after its first scores. On 69 measured crystals the enthalpy's mean error was 13% in rev-vdW-DF2, 13% in r²SCAN-D4, 19% in r²SCAN+rVV10 and 11% in PBE0-D4, with biases of +8%, +3%, +17% and +3%. Part of that is the measurements', as two of one compound differ by 13% on average, in the 39 that have several. In rev-vdW-DF2 the change between 92 like pairs was off by 14 kJ/mol (81% of its mean size), with the right sign in 40 of the 53 changes of 10 kJ/mol or more. On 29, the kelvins at which a measured pressure is reached were off by 8%, 12%, 8% and 12%, in that order of methods, and the pressures by a mean 1.0, 1.6, 1.0 and 1.7 powers of ten. For the 16 metal-organics, hypothetical packings included, log10 of the calculated pressure over the measured one averaged +1.2, +1.9, +0.1 and +2.4, and 9 M(acac)3's entropies of sublimation were 12 to 20% too high, which r²SCAN+rVV10's high enthalpies offset. Hypothetical packings were off by 24% in 25 enthalpies and 15% in 6 temperatures, in rev-vdW-DF2. The worst temperature, ZrBr4's, was off by -44%."], "members": [{"member": "Cr(C15H22)(CO)3 in P2_12_12_1, COD 2008277", "rev-vdW-DF2": 125.9, "r²SCAN-D4": 115.4, "r²SCAN+rVV10": 132.1, "PBE0-D4": 110.7}, {"member": "Mo(C15H22)(CO)3 in P2_12_12_1, hypothetical, packed as its analogue in COD 2008277", "rev-vdW-DF2": 129.0, "r²SCAN-D4": 118.1, "r²SCAN+rVV10": 136.8, "PBE0-D4": 113.1}], "agreement": {"margin": 2.0, "all methods": {"on_each_member's_sign": {"agree": 2, "disagree": 0}, "on_each_pair's_order": {"agree": 1, "disagree": 0}}, "r²SCAN-D4 against rev-vdW-DF2": {"on_each_member's_sign": {"agree": 2, "disagree": 0}, "on_each_pair's_order": {"agree": 1, "disagree": 0}, "mean_difference": -10.7, "mean_absolute_difference_as_percent_of_the_mean_size": 8.4, "mean_absolute_difference_in_changes_between_members_as_percent_of_their_mean_size": 12.9}, "r²SCAN+rVV10 against rev-vdW-DF2": {"on_each_member's_sign": {"agree": 2, "disagree": 0}, "on_each_pair's_order": {"agree": 1, "disagree": 0}, "mean_difference": 7.0, "mean_absolute_difference_as_percent_of_the_mean_size": 5.5, "mean_absolute_difference_in_changes_between_members_as_percent_of_their_mean_size": 51.6}, "PBE0-D4 against rev-vdW-DF2": {"on_each_member's_sign": {"agree": 2, "disagree": 0}, "on_each_pair's_order": {"agree": 1, "disagree": 0}, "mean_difference": -15.6, "mean_absolute_difference_as_percent_of_the_mean_size": 12.2, "mean_absolute_difference_in_changes_between_members_as_percent_of_their_mean_size": 22.6}}}]}